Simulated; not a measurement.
{"formula": "C10H16BrN2S4Sb", "space_group": "P-1", "property": "refractive index and optical absorption", "method": {"name": "r²SCAN+rVV10 by independent particles, moved to HSE06's gap, without excitons, local fields, phonons or spin–orbit coupling", "program": "dft", "known_error": "In our tests on three crystals of molecules or rare-gas atoms the refractive index was 6 to 9% too high, partly because their relaxed cells are denser than the measured ones."}, "notes": ["Local fields, which are strong in a molecule or a molecular ion, would lower the index most along its bonds, and can halve the birefringence. If p, d or f levels of Sb form a band edge, spin–orbit coupling mixes them, which can brighten a weak or forbidden transition, though not one that parity forbids, and can shrink the spread between polarisations.", "The onsets rest on HSE06's gap, which is too narrow in such crystals, and leave out excitons, which lower a real edge and so take back much of that error, or reverse it. In our two tests, that gap lay 0.3 and 0.4 eV above the measured edge of absorption.", "Coordinates of k are in the reciprocal axes of the conventional cell.", "The remaining notes are on the crystal's structure and ground state.", "In a crystal of molecules, the gap in r²SCAN+rVV10 was typically 35 to 45% narrower than by G₀W₀ in our tests."], "caution": "Some of these results are doubtful; see the notes after them.", "structure": {"cell": {"a": 6.278, "b": 10.375, "c": 13.134, "alpha": 110.17, "beta": 91.09, "gamma": 103.12}, "sites": [["N", "2i", 0.124, 0.2392, 0.0744], ["N", "2i", 0.3409, 0.8765, 0.5783], ["H", "2i", -0.003, 0.8504, 0.5664], ["H", "2i", 0.0474, 0.9082, 0.7488], ["H", "2i", 0.0664, 0.3736, 0.5853], ["H", "2i", 0.0492, 0.4276, 0.1726], ["H", "2i", 0.0986, 0.0352, 0.0793], ["H", "2i", 0.143, 0.6754, 0.9443], ["H", "2i", 0.1316, 0.9098, 0.4672], ["H", "2i", 0.121, 0.268, 0.2991], ["H", "2i", 0.2364, 0.6968, 0.7489], ["H", "2i", 0.1827, 0.6821, 0.3642], ["H", "2i", 0.1394, 0.6062, 0.5695], ["H", "2i", 0.2881, 0.8525, 0.8665], ["H", "2i", 0.2838, 0.5338, 0.4573], ["H", "2i", 0.3315, 0.1668, 0.158], ["H", "2i", 0.4395, 0.2448, 0.4975], ["H", "2i", 0.4916, 0.2438, 0.3645], ["Sb", "2i", 0.459, 0.6945, 0.1721], ["C", "2i", 0.0384, 0.6804, 0.8792], ["C", "2i", 0.0188, 0.1836, 0.2287], ["C", "2i", 0.1595, 0.7631, 0.8131], ["C", "2i", 0.1052, 0.6851, 0.4387], ["C", "2i", 0.1277, 0.8387, 0.5124], ["C", "2i", 0.1564, 0.1462, 0.1335], ["C", "2i", 0.2402, 0.2541, 0.9952], ["C", "2i", 0.235, 0.6289, 0.5063], ["C", "2i", 0.4315, 0.0047, 0.6495], ["C", "2i", 0.434, 0.7529, 0.5586], ["S", "2i", 0.2132, 0.3742, 0.9342], ["S", "2i", 0.2779, 0.1311, 0.671], ["S", "2i", 0.3153, 0.9502, 0.2814], ["S", "2i", 0.4229, 0.1516, 0.9475], ["Br", "2i", 0.471, 0.5015, 0.7328]], "relaxed_in": "r²SCAN+rVV10", "starting_structure": "a measured one from the Crystallography Open Database"}, "values": {"refractive_index_at_long_wavelengths": 1.98, "electronic_permittivity": 3.93, "refractive_index_at_589_nm": 2.07, "refractive_index_at_589_nm_by_polarisation": {"at 38° from a": 1.95, "at 16° from c": 2.06, "at 31° from b": 2.17}, "birefringence_at_long_wavelengths": 0.18, "birefringence_at_589_nm": 0.217, "abbe_number": 15, "onset_of_direct_absorption_at_1_per_μm_eV": 3.62, "onset_above_band_gap_eV": 0.08, "onset_of_direct_absorption_at_10_per_μm_eV": 3.96, "direct_absorption_at_589_nm_per_μm": 0, "efficiency_of_an_ideal_solar_cell_0.5_μm_thick_by_direct_absorption_percent": 0.8}, "ground_state": {"method": "r²SCAN+rVV10", "program": "dft", "energy_above_hull_meV_per_atom": 136, "magnetic_order": "none"}, "notes_on_the_results": {"notes": ["Every transition is moved up by 0.67 eV, which makes the least direct gap 3.58 eV, as in HSE06. The band gap in HSE06 is 3.54 eV, and without phonons nothing is absorbed between the two.", "The transition across r²SCAN+rVV10's least direct gap, at the zone-boundary point k = (0, 0, 0.5), is forbidden or nearly so: its Kane energy 2|p|²/m is under 0.01 eV. The first transition at that point whose mean Kane energy is 1 eV or more lies 1.12 eV higher.", "Some polarisation reaches 1 per μm at 3.60 eV, and at 3.84 eV all of them do, a spread of 0.24 eV. The first polarisation lies at 49° from a and the last at 26° from b, 78° apart.", "Up to 11 eV, the mean ε₂, smoothed by 0.1 eV, has peaks of 6.3 at 4.9 eV and 2.5 at 6.8 eV.", "Spin–orbit coupling, which is left out, narrows the least direct gap by 0.05 eV, and may move the onsets by as much.", "The remaining notes are on the crystal's structure and ground state.", "Its volume ends 5% smaller than in the measured structure from which it began. The calculation leaves out thermal and zero-point expansion."]}, "run_times": {"this_property": ["HSE06 single point with band energies (68 atoms, 12 k-points, bands at 7 k-points): 82 s on 32 vCPUs (Intel Xeon).", "r²SCAN+rVV10 single point with independent-particle optics (68 atoms, 30 k-points, 290 bands, k·p interpolation between the k-points): 53 s on 16 vCPUs (AMD EPYC).", "r²SCAN+rVV10 single point with independent-particle optics (68 atoms, 30 k-points, 1 k-point for the optics, 99 empty bands): 35 s on 16 vCPUs (AMD EPYC).", "Together these used 67 vCPU-minutes."]}}